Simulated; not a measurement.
{"formula": "NbVO5", "space_group": "P2_1/c", "property": "orbital make-up of the electronic states", "method": {"name": "r²SCAN, with Löwdin's projections of the states", "program": "our DFT code", "known_error": "In our tests on 61 crystals, our DFT code and VASP agreed within 0.05 eV on a centre and 1 point on a share nine times in ten, but another choice of orbitals often changes a share by 10 to 60% of itself, and typically moves a centre by 0.1 eV, or by 0.3 for an early metal's d and 0.7 for a metal's p."}, "notes": ["Our DFT code projects the states on free atoms' orbitals, made orthogonal by Löwdin's method, and our own script averages over energy, so counts and shares are approximate.", "A shell's centre is the mean energy of the middle 80% of its filled states, over all its element's atoms, and its marks are the means around their 10% and 90% points. Its count includes its share of the bonds, so a formally empty shell has one too.", "What a shell has below the lowest energy that is counted, as in the 2s bands of N, O and F, is left out, so its count can be short.", "Energies are from the valence-band top, and states are counted down to −12 eV. A shell may have gaps between its marks, so its centre is a mean and needn't be a level. Weight in a distant band can pull a mark far out, and the centre too.", "The shares of the highest filled and the lowest empty state are means over any states that are degenerate with them. Those within 0.3 eV can differ, since a flatter band nearby can outweigh that state.", "The rest of the states lies in shells that aren't named, such as most elements' outer s, or in no orbital, as between the atoms. Most metals' empty p shells aren't projected on, so their neighbours' counts and shares take in part of that weight.", "The remaining notes are on the crystal's structure and ground state.", "In our tests on thirteen oxides of pentavalent V, the gap in r²SCAN was from 13% narrower than the measured one to 30% wider, and more often wider."], "structure": {"cell": {"a": 13.765, "b": 5.521, "c": 13.87, "beta": 120.23}, "sites": [["Nb", "4e", 0.0589, 0.2393, 0.202], ["Nb", "4e", 0.4415, 0.7593, 0.6431], ["V", "4e", 0.1542, 0.7363, 0.0921], ["V", "4e", 0.3461, 0.2367, 0.9382], ["O", "4e", 0.0072, 0.5283, 0.2424], ["O", "4e", 0.0766, 0.744, 0.4497], ["O", "4e", 0.1183, 0.5333, 0.6493], ["O", "4e", 0.1293, 0.0301, 0.6334], ["O", "4e", 0.2043, 0.2497, 0.3396], ["O", "4e", 0.2955, 0.7424, 0.634], ["O", "4e", 0.3797, 0.0339, 0.5311], ["O", "4e", 0.3746, 0.5308, 0.5042], ["O", "4e", 0.4225, 0.2347, 0.3724], ["O", "4e", 0.4949, 0.0271, 0.2355]], "relaxed_in": "r²SCAN", "starting_structure": "a calculated one from the Materials Project"}, "values": {"filled_shells": {"Nb 4d": {"electrons_per_atom": 2.4, "centre_eV": -3.65, "lower_mark_eV": -5.1, "upper_mark_eV": -1.9}, "V 3d": {"electrons_per_atom": 2.9, "centre_eV": -3.2, "lower_mark_eV": -4.7, "upper_mark_eV": -1.8}, "O 2p": {"electrons_per_atom": 4.8, "centre_eV": -2.21, "lower_mark_eV": -4.4, "upper_mark_eV": -0.4}}, "shares_within_0.3_eV_of_the_valence_band_top_percent": {"O 2p": 98, "V 3d": 1, "Nb 4d": 1, "the rest": 1}, "shares_within_0.3_eV_of_the_conduction_band_bottom_percent": {"Nb 4d": 47, "V 3d": 42, "O 2p": 10, "the rest": 1}, "shares_of_the_highest_filled_state_percent": {"O 2p": 99, "the rest": 1}, "shares_of_the_lowest_empty_state_percent": {"Nb 4d": 47, "V 3d": 46, "O 2p": 7}}, "ground_state": {"method": "r²SCAN", "program": "our DFT code", "energy_above_hull_meV_per_atom": 0, "magnetic_order": "none"}, "run_times": {"this_property": ["Our DFT code, r²SCAN single point with density of states (56 atoms, 45 k-points, 250-point k-mesh for the density of states): 4.1 min on 16 vCPUs (AMD EPYC)."]}}